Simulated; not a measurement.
{"series": "Pairs of a vacancy of Zn with a defect on a site of Zn in zinc-blende ZnSe, at the charge -2", "what_changes": "the partner", "about": "These values are gathered from the members' own records, and the series may have further members that aren't given here. A pair of members is compared in the methods that have both. The methods disagree on it if two put it in opposite orders, each by more than any stated margin, and it's otherwise too close to tell if one is within that margin. Signs are counted likewise. A percentage is null where the mean size is within the margin. Agreement between methods doesn't show that they're right.", "quantities": [{"quantity": "the relaxation volume with the Fermi level tied to the valence band's edge, in Å³", "methods_and_checks": ["Plane-wave PAW DFT, from supercells' stresses, with each method on its own lattice. Against measurements, and as a share of their mean size, HSE06 missed the volumes of 12 dopants in Si, Ge, GaAs and diamond by 20% on average, the pressure shifts of 16 levels in Si, Ge, GaAs and InP by 19%, and the traceless dipoles of 6 defects in Si and diamond by 26%, with every clear sign right. Most of those levels' shifts are largely the band's own. No other host was checked, and so no oxide or nitride."], "members": [{"member": "Li on a site of Zn", "note": "In the search this pair lay above its separated parts at every Fermi level, so it isn't bound, and would last only while they can't move.", "HSE06": -8.3, "DD-r²SCAN": -8.9, "r²SCAN": -11.2}, {"member": "a vacancy of Zn", "HSE06": -12.6, "DD-r²SCAN": -14.0, "r²SCAN": -15.3}], "agreement": {"margin": 0.7, "all methods": {"on_each_member's_sign": {"agree": 2, "disagree": 0}, "on_each_pair's_order": {"agree": 1, "disagree": 0}}, "DD-r²SCAN against HSE06": {"on_each_member's_sign": {"agree": 2, "disagree": 0}, "on_each_pair's_order": {"agree": 1, "disagree": 0}, "mean_difference": -1.0, "mean_absolute_difference_as_percent_of_the_mean_size": 9.6, "mean_absolute_difference_in_changes_between_members_as_percent_of_their_mean_size": 18.6}, "r²SCAN against HSE06": {"on_each_member's_sign": {"agree": 2, "disagree": 0}, "on_each_pair's_order": {"agree": 1, "disagree": 0}, "mean_difference": -2.8, "mean_absolute_difference_as_percent_of_the_mean_size": 26.8, "mean_absolute_difference_in_changes_between_members_as_percent_of_their_mean_size": 4.7}}}]}